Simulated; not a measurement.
{"film": "amorphous In–Ga oxide (In:Ga = 2:1)", "defect": "two H in an oxygen vacancy", "method": "Plane-wave PAW DFT in VASP 6.6.1, with the potentials In_d, Ga_d_GW, Zn, O and H, at 450 eV, in a periodic amorphous cell of about 72 metal atoms, made self-consistent at the one k-point (¼, ¼, ¼). Each run begins with a rough one in PBEsol, which in a charged cell gives a BRMIX warning, as it starts from neutral atoms. Every run is a single point at a structure that r²SCAN relaxed in our DFT code, in a cell that a learned potential had quenched. A defect's structure is a minimum from a search about one site. It needn't be the lowest there, nor its charge the stable one. The cell has one defect for about 100 O, and a uniform background cancels any charge. Its O are matched to the perfect film's by the least movement, which also names any vacant site, and a distance from the defect is from the nearest of that site and its H. r²SCAN and LAK are meta-GGAs, and HSE06 is a screened hybrid. A shift is a core electron's binding energy, as XPS sees it, less its element's mean in the perfect cell. An initial-state shift has no hole, and is that of the depth of r²SCAN's 1s level, for the metals too. A shift with the hole comes from the cost in total energy of taking an electron from one atom's O 1s, In 3d, Ga 2p or Zn 2p shell and out of the cell, while the valence electrons relax, without spin, and the atoms and the other core electrons are held. That cost less the 1s level's depth is set against its mean over eight O, or two atoms of that metal, drawn at random from the perfect cell, and the difference is added to the initial-state shift. A defect's cell is aligned with the perfect one on the levels of the half of the atoms that lie furthest from the defect. The atoms described are any hydroxyl's O, the nearest metal to any H on metal and, where electrons are trapped, the nearby metal or pair of metals whose spheres gain most s electrons in r²SCAN. Beside an H, those must also match the metals that hold the electrons in our DFT code. If that leaves no O or no metal, the most changed one is added, which is that within 4 Å whose 1s level the defect moves most, up or down. In, Ga and Zn count as bonded to O within 2.65, 2.35 and 2.5 Å, and to H within 2.45, 2.2 and 2.25, and H to O within 1.3.", "film's_making": "The film is modelled by 8 cubic, periodic and stoichiometric cells of 180 atoms, with no surface and no hydrogen of their own. A learned potential cooled each from a melt, at 10 K/ps from 1,900 to 700 K, at no pressure. r²SCAN relaxed the cells to zero pressure, though a cube keeps a shear stress of about 1 GPa, and aged them: it put a vacancy (neutral, and +2) or a proton at each O, or a hydride beside each metal atom, relaxed, undid that and relaxed again, and kept any form that was over 0.04 eV lower with no O–O or metal–metal bond. A wider search can still find lower ones. A sputtered or ALD film isn't made so, and its structure may differ.", "known_errors": "An initial-state shift can have the wrong sign beside a defect: in our first 450 or so defects, r²SCAN's hole added 0.4 to 1.0 eV at a hydroxyl, and took 0.3 to 1.0 eV from a metal with trapped electrons, 0.2 ± 0.1 from a hydride's metal and 0.1 ± 0.2 from an O beside a vacancy. Beside a charged defect that was alone, with no free carriers, the shifts would be roughly 0.2 eV higher for each positive charge and lower for each negative one, which can be 100% of them, and that isn't added. The few drawn atoms leave the zero of the shifts with a hole unsure by about 0.04 eV, or 8% of a shift of 0.5 eV. In five defects' cells, a cutoff of 600 eV or four k-points moved r²SCAN's shifts by at most 0.01 eV, or 2% of their mean size. Between gases, such shifts were within about 5% of those of PySCF with all electrons, though each metal had only two or three gases. No larger cell was tried, and no second code has repeated a film.", "lab_check": "Against hydroxyls' measured O 1s shifts in eight crystalline hydroxides and oxyhydroxides, r²SCAN's were 14% (0.16 eV) off on average, mostly too small, which passes our bar of 25%. LAK's and HSE06's were 12% off. In amorphous InGaZnO₄, ZnGa₂O₄ and ZnAl₂O₄, seven separations of O 1s from a metal's line, less the same in that metal's own oxide, were 92% (0.23 eV) off in r²SCAN, which misses that bar, though the sources themselves scatter by 0.1 to 0.3 eV. The shifts of metal–metal bonds in GaSe and InSe had the right sign and were 33% too small, but are too few for a test. No shift at a vacancy or a hydride was checked.", "series": "XPS shifts: pairs of H in oxygen vacancies in amorphous In–Ga oxide (In:Ga = 2:1)", "cell": {"name": "cell 1, site 134", "atoms_with_no_defect": "In48 Ga24 O108", "side_Å": 13.25, "film's_density_g/cm³": 6.44}, "charge": "0", "hydrogen_is": "two H on metals", "metals_about_the_vacant_site_in_the_perfect_film": "In3Ga", "atoms_within_4_Å_of_the_defect_or_described_below,_by_their_numbers_in_this_cell,_xyz_in_Å": "the vacant site: 0.29 0.61 -1.03; H 179: 0.00 0.00 0.00; H 180: 0.10 1.26 -1.90; Ga 65: -0.57 1.45 0.44; In 47: 1.69 0.94 -2.84; In 44: -1.40 0.05 -2.25; In 0: 2.06 -0.15 0.64; O 143: 1.37 1.86 0.85; O 169: -1.49 -1.75 -0.95; O 81: -2.34 0.72 -0.45; O 117: -2.01 2.04 -3.09; O 144: 0.92 -0.55 2.33; O 85: 0.48 -0.86 -3.31; O 130: 2.81 0.02 -1.32; O 132: -0.64 3.23 -0.31; Ga 55: -1.45 3.41 -1.95; O 92: 2.22 3.03 -2.35; O 174: 0.61 1.61 -4.65; O 120: 1.35 -2.40 0.61; Ga 64: -0.20 -2.88 -0.34; O 109: -1.26 1.60 2.13; Ga 51: -2.95 -1.02 0.20; O 170: -0.37 4.23 -3.32; In 12: 2.46 3.12 -0.30; In 39: 0.12 0.85 3.53; Ga 63: 1.14 -2.32 2.60; In 43: -1.10 2.91 -5.02; O 91: -2.20 -0.92 -3.88; In 41: -0.54 -0.31 -5.24; Ga 58: 1.45 4.56 -3.20; O 119: -2.93 -1.45 1.98; Ga 68: 1.26 -2.52 -3.22", "atoms": [{"line": "O 1s of atom 81", "is": "the most changed O within 4 Å", "neighbours_(and_how_many_O_each_metal_has)": "Ga at 1.95 Å (5 O), Ga at 2.11 Å (4 O), In at 2.15 Å (5 O), In at 2.22 Å (5 O)", "from_the_defect_Å": 2.49, "in_the_perfect_film": "Ga at 1.94 Å (5 O), Ga at 2.09 Å (5 O), In at 2.17 Å (6 O), In at 2.22 Å (5 O)", "moved_from_there_Å": 0.11, "initial-state_shift_in_r²SCAN_eV": 0.27, "of_which_the_change_from_the_perfect_film_eV": 0.21, "shift_with_the_hole_eV": {"r²SCAN": 0.13, "LAK": 0.12, "HSE06": 0.12}}, {"line": "Ga 2p of atom 65", "is": "the nearest metal to an H on metal", "neighbours": "O at 1.83, 1.93, 2.03 and 2.11 Å; H at 1.62 Å; nearest metal In at 3.10 Å", "from_the_defect_Å": 1.62, "in_the_perfect_film": "O at 1.83, 1.90, 1.91, 2.04 and 2.09 Å; nearest metal Ga at 3.08 Å", "moved_from_there_Å": 0.15, "initial-state_shift_in_r²SCAN_eV": -0.01, "of_which_the_change_from_the_perfect_film_eV": 0.06, "shift_with_the_hole_eV": {"r²SCAN": -0.19, "LAK": -0.17, "HSE06": -0.22}}, {"line": "In 3d of atom 47", "is": "the nearest metal to an H on metal", "neighbours": "O at 2.10, 2.21, 2.22, 2.22 and 2.33 Å; H at 1.88 Å; nearest metal Ga at 3.04 Å", "from_the_defect_Å": 1.88, "in_the_perfect_film": "O at 2.10, 2.19, 2.19, 2.20, 2.20 and 2.47 Å; nearest metal Ga at 3.09 Å", "moved_from_there_Å": 0.13, "initial-state_shift_in_r²SCAN_eV": 0.55, "of_which_the_change_from_the_perfect_film_eV": 0.06, "shift_with_the_hole_eV": {"r²SCAN": 0.4, "LAK": 0.42, "HSE06": 0.43}}], "other_atoms_within_4_Å": {"columns": "the atom (and its neighbours), its distance from the defect in Å, its initial-state shift in r²SCAN, and the change in that from the perfect film, in eV", "rows": ["In 44 (5 O and 1 H, was 6 O) 1.96 0.24 0.50", "In 0 (5 O and 1 H, was 6 O) 2.17 0.12 -0.10", "O 143 (In2Ga) 2.46 -0.22 0.03", "O 169 (InGa2) 2.49 0.23 0.07", "O 117 (In3Ga, was In2Ga) 2.54 -0.24 0.12", "O 144 (In2Ga) 2.57 -0.32 -0.20", "O 85 (In3Ga) 2.58 0.43 0.04", "O 130 (In3) 2.61 0.26 0.14", "O 132 (InGa2) 2.64 0.61 0.06", "Ga 55 (4 O) 2.64 0.17 0.10", "O 92 (In3Ga, was In2Ga) 2.80 0.69 0.02", "O 174 (In3Ga) 2.82 0.31 -0.03", "O 120 (In2Ga2) 2.82 0.39 -0.02", "Ga 64 (4 O) 2.91 0.30 0.04", "O 109 (In2Ga) 2.95 -0.48 0.11", "Ga 51 (5 O) 3.13 -0.13 0.07", "O 170 (In2Ga2) 3.32 0.51 0.02", "In 12 (4 O) 3.40 0.27 -0.03", "In 39 (5 O) 3.63 -0.26 0.09", "Ga 63 (5 O) 3.67 -0.31 -0.10", "In 43 (6 O) 3.72 -0.03 0.00", "O 91 (In3) 3.73 -0.35 0.03", "In 41 (6 O) 3.75 -0.01 0.04", "Ga 58 (4 O) 3.80 0.33 0.01", "O 119 (In2Ga) 3.82 -0.36 0.03", "Ga 68 (4 O) 3.94 0.11 0.00"]}, "initial-state_shifts_in_r²SCAN_of_the_cell's_107_O": {"mean_change_from_the_perfect_film_of_the_15_within_4_Å_eV": 0.04, "greatest_eV": {"here": 1.12, "at_the_same_sites_in_the_perfect_film": 1.0}, "number_over_+0.8_eV": {"here": 2, "at_the_same_sites_in_the_perfect_film": 2}}, "mean_seconds_for_one_hole_on_16_vCPUs,_with_the_last_two_starting_from_r²SCAN's_orbitals": {"the start in PBEsol": 290, "r²SCAN": 523, "LAK": 744, "HSE06": 2847}, "run_times": ["r²SCAN ground state, with core levels and field gradients, in VASP, 2 runs (180 to 181 atoms): 907 to 1,201 s each on 16 vCPUs (AMD EPYC).", "single points with a core hole in r²SCAN, then LAK, then HSE06, in VASP, 3 runs (181 atoms): 3,449 to 5,033 s each on 16 vCPUs (AMD EPYC, Intel Xeon).", "LAK ground state, with core levels and field gradients, in VASP (181 atoms): 1,091 s on 16 vCPUs (AMD EPYC).", "HSE06 ground state, with core levels and field gradients, in VASP (181 atoms): 3,569 s on 16 vCPUs (AMD EPYC)."]}